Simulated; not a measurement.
{"formula": "La8IrAs3Te4", "space_group": "R-3m", "property": "orbital make-up of the electronic states", "method": {"name": "r²SCAN+rVV10, with Löwdin's projections of the states", "program": "our DFT code", "known_error": "In our tests on 61 crystals, our DFT code and VASP agreed within 0.05 eV on a centre and 1 point on a share nine times in ten, but another choice of orbitals often changes a share by 10 to 60% of itself, and typically moves a centre by 0.1 eV, or by 0.3 for an early metal's d and 0.7 for a metal's p."}, "notes": ["Our DFT code projects the states on free atoms' orbitals, made orthogonal by Löwdin's method, and our own script averages over energy, so counts and shares are approximate.", "A shell's centre is the mean energy of the middle 80% of its filled states, over all its element's atoms, and its marks are the means around their 10% and 90% points. Its count includes its share of the bonds, so a formally empty shell has one too.", "Energies are from the Fermi level, and states are counted down to −12 eV, or −17 for La 5d, As 4s, As 4p, Te 5s and Te 5p. A shell may have gaps between its marks, so its centre is a mean and needn't be a level. Weight in a distant band can pull a mark far out, and the centre too.", "Densities of states are of both spins, and are converged to about 5%, except beside narrow peaks and in dips. Those at the Fermi level are averaged over about 0.1 eV, so beside a steep edge they take in its tail.", "The rest of the states lies in shells that aren't named, such as most elements' outer s, or in no orbital, as between the atoms. Most metals' empty p shells aren't projected on, so their neighbours' counts and shares take in part of that weight.", "The d shell of La is wide enough to take in part of the neighbours' states, so its weight in the filled states and at the Fermi level can be too high.", "The f shell of La is empty in the free atom, so its count is mixed in from other states, and its weight in the filled states and at the Fermi level depends much on the projection.", "These states are calculated without spin–orbit coupling, which would split Ir 5d and Te 5p."], "caution": "The crystal's structure or ground state is in some doubt; see the notes after the results.", "values": {"filled_shells": {"La 5d": {"electrons_per_atom": 2.0, "centre_eV": null, "lower_mark_eV": null, "upper_mark_eV": -0.2}, "La 4f": {"electrons_per_atom": 0.2, "centre_eV": -2.17, "lower_mark_eV": -4.3, "upper_mark_eV": -0.3}, "Ir 5d": {"electrons_per_atom": 8.0, "centre_eV": -2.58, "lower_mark_eV": -3.0, "upper_mark_eV": -2.0}, "As 4s": {"electrons_per_atom": 1.5, "centre_eV": -10.42, "lower_mark_eV": -10.5, "upper_mark_eV": -10.3}, "As 4p": {"electrons_per_atom": 3.8, "centre_eV": -2.42, "lower_mark_eV": -3.4, "upper_mark_eV": -2.0}, "Te 5s": {"electrons_per_atom": 1.6, "centre_eV": -11.69, "lower_mark_eV": -11.9, "upper_mark_eV": -11.3}, "Te 5p": {"electrons_per_atom": 4.5, "centre_eV": -3.37, "lower_mark_eV": -4.3, "upper_mark_eV": -2.1}}, "states_at_the_fermi_level_per_eV_per_atom": 0.51, "mean_states_per_eV_per_atom_in_ranges_from_the_fermi_level": {"−1.5 to 0 eV": 0.17, "−0.3 to 0 eV": 0.6, "0 to 0.3 eV": 0.41, "0 to 1.5 eV": 0.67}, "shares_at_the_fermi_level_percent": {"La 5d": 75, "La 4f": 7, "Te 5p": 3, "As 4p": 3, "Ir 5d": 2, "the rest": 9}, "states_at_the_fermi_level_per_eV_per_atom_of_its_element": {"La 5d": 0.76, "La 4f": 0.075, "Ir 5d": 0.17, "As 4s": 0.002, "As 4p": 0.072, "Te 5s": 0.003, "Te 5p": 0.066}}, "structure": {"cell": {"a": 8.846, "c": 22.279}, "sites": [["La", "6c", 0, 0, 0.2585], ["La", "18h", 0.1602, 0.8398, 0.0723], ["Ir", "3a", 0, 0, 0], ["As", "9e", 0.5, 0, 0], ["Te", "3b", 0, 0, 0.5], ["Te", "9d", 0.5, 0, 0.5]], "relaxed_in": "r²SCAN+rVV10", "starting_structure": "a calculated one from the Alexandria database"}, "ground_state": {"method": "r²SCAN+rVV10", "program": "our DFT code", "energy_above_hull_meV_per_atom": 20, "magnetic_order": "ferromagnetic", "kind_of_order_is_decided_in_this_method": false}, "notes_on_the_results": {"notes": ["Part of La 5d lies far down, among the s bands, which pull its lower mark down to −7.4 eV, and can pull its centre too, which comes out at −2.71 eV, so neither is given as a value.", "Within 1.5 eV of the Fermi level the density of states, per eV and atom and averaged over about 0.1 eV, is highest (1.44) at the upper end of that range. Unaveraged, it is under 0.002, as in a gap or a very light band, from about −1.57 to −0.52 eV.", "The remaining notes are on the crystal's structure and ground state.", "The magnetic order is undecided, since a rougher run with opposed spins, which are slight within the atomic spheres, ended near or below parallel spins and wasn't followed up. DFT often gives a metal weak moments that the real one lacks, so this one's may not be real."]}, "run_times": {"this_property": ["Our DFT code, r²SCAN+rVV10 single point with density of states (16 atoms, 5×5×5 k-mesh, 9×9×9 k-mesh for the density of states, spin-polarised): 2.2 min on 16 vCPUs (AMD EPYC)."]}}